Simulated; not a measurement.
{"material": "amorphous As₂₄Sb₇Se₆₉", "nominal_atomic_percent": {"As": 24.0, "Sb": 7.0, "Se": 69.0}, "how_its_cells_were_made": "A learned potential (a NEP) cooled 6 melts of about 100 atoms (starting temperature 1200 K) at 0.7 K/ps, under 0.3 GPa, and another, PET-MAD, annealed them. VASP, in r²SCAN+rVV10 without spin, then relaxed each glass's atoms and volume at 0 K. The melts were cooled under a load, which was chosen to bring six trial glasses near their measured densities. So fast a quench leaves more disorder than a real glass has, and the composition may really crystallise or unmix.", "cell": "Number 1 of 6. One cell's values scatter about the glass's.", "atoms_in_the_cell": {"As": 23, "Sb": 7, "Se": 67}, "structure": {"method": "A learned potential's quench, last relaxed in r²SCAN+rVV10 by our DFT code.", "cubic_cell_side_angstrom": 14.007, "positions_angstrom": {"As": [[0.86, 5.73, 9.93], [3.03, 1.54, 6.46], [10.84, 8.76, 8.36], [1.55, 9.17, 12.56], [2.45, 0.75, 12.97], [8.61, 3.19, 7.19], [8.65, 10.79, 6.33], [7.67, 6.64, 7.31], [3.61, 8.35, 3.5], [3.0, 2.84, 10.61], [10.32, 0.27, 12.33], [12.63, 0.7, 2.89], [8.07, 0.77, 9.84], [12.32, 4.75, 0.04], [6.1, 10.06, 3.53], [7.8, 11.65, 11.67], [5.49, 12.3, 6.75], [8.91, 3.82, 1.81], [5.26, 4.99, 1.71], [12.07, 10.98, 8.26], [5.18, 1.97, 3.82], [11.83, 4.2, 6.08], [12.89, 0.87, 6.32]], "Sb": [[6.4, 1.96, 13.84], [4.9, 6.08, 10.55], [2.14, 11.43, 2.43], [12.26, 9.96, 4.97], [9.28, 9.5, 1.04], [2.56, 5.28, 5.59], [1.88, 13.11, 9.06]], "Se": [[0.66, 7.01, 6.22], [10.71, 2.97, 0.41], [13.26, 8.31, 3.08], [10.7, 8.17, 6.03], [5.32, 3.51, 11.03], [5.45, 1.62, 6.28], [8.02, 1.59, 1.89], [13.67, 10.07, 13.85], [0.85, 13.59, 11.76], [9.06, 7.57, 2.89], [4.21, 6.97, 6.75], [12.53, 11.22, 12.21], [12.15, 6.19, 3.34], [7.37, 6.94, 10.84], [13.92, 3.04, 5.91], [6.1, 10.02, 6.02], [8.81, 12.82, 13.56], [8.87, 2.14, 11.72], [5.26, 13.04, 1.15], [6.0, 10.58, 12.87], [4.22, 12.85, 3.29], [2.42, 8.48, 9.41], [4.45, 6.85, 13.08], [13.54, 13.72, 0.89], [2.25, 4.13, 8.71], [13.48, 4.65, 2.19], [13.67, 0.43, 8.55], [5.99, 4.28, 3.88], [11.75, 11.1, 2.63], [7.29, 8.72, 13.55], [2.8, 2.16, 4.1], [8.68, 5.76, 9.3], [8.83, 5.16, 5.8], [3.43, 12.63, 13.7], [2.51, 5.5, 13.06], [0.53, 9.56, 10.4], [6.81, 7.67, 3.56], [11.0, 12.06, 6.41], [0.69, 7.06, 13.28], [3.33, 9.37, 1.31], [13.96, 10.35, 6.97], [8.72, 9.87, 8.57], [10.73, 13.17, 2.99], [10.02, 13.38, 10.07], [13.03, 4.31, 10.65], [1.15, 1.44, 0.91], [10.06, 7.08, 0.1], [4.85, 11.4, 8.97], [3.12, 10.1, 7.86], [10.67, 2.8, 4.27], [8.0, 11.24, 2.97], [0.06, 13.64, 4.56], [2.42, 6.29, 3.15], [11.18, 7.55, 12.0], [10.6, 9.72, 11.6], [10.89, 3.12, 8.02], [4.22, 2.89, 1.09], [3.8, 0.91, 9.44], [5.66, 5.31, 7.61], [2.15, 9.94, 4.61], [2.54, 13.19, 6.4], [7.83, 12.95, 7.02], [13.41, 6.22, 8.03], [13.81, 3.37, 12.71], [6.35, 13.4, 10.89], [8.98, 1.62, 5.41], [7.23, 4.54, 0.07]]}}, "density": {"method": "The volume that VASP's r²SCAN+rVV10 gave after the learned potential's quench.", "known_error": "It was about 4% under the measured density in 32 chalcogenide glasses and films.", "g_per_cm3": 4.75}, "thermal_conductivity": {"method": "Calculated by the harmonic theory of Allen and Feldman, in r²SCAN+rVV10 without spin, by our plane-wave PAW DFT code. That relaxed the cell's atoms again at its volume, to 0.003 eV/Å, and found its force constants by perturbation theory, at 300 eV and Γ. They were interpolated to 4×4×4 wavevectors. The long-ranged forces of the Born charges are left out in this cell, where the filled and empty levels at that k-point, which may be a defect's, lie within 0.5 eV, and the levels there are smeared by 0.05 eV. A mode's diffusivity sums its couplings to the others by the heat flux, and we gave that sum's delta function a Gaussian's standard deviation of 0.37 meV, which is four spacings of the lower half of the modes. The modes have Bose–Einstein statistics, and the structure is frozen at every temperature. Anharmonicity, the long free paths of sound waves, any electrons' heat and a film's interfaces are left out.", "known_error": "It usually reads low, and it failed its check on changes. For about 35 chalcogenide glasses and films at room temperature, it gave a median of about 0.75 of the measured value, and 0.6 to 1.15 for eight in ten. Most bulk selenides read about 0.7, as did Ge₂Sb₂Te₅, the best-measured film, while one laboratory's films and two Te-rich glasses mostly read high. It followed the changes among bulk Ge–Ga–Se glasses, but among like tellurides it did worse than assuming none. Other temperatures are unchecked, and many such glasses soften or crystallise below 600 K.", "at_300_k_w_per_m_k": 0.15, "along_x_y_and_z_at_300_k_w_per_m_k": [0.16, 0.132, 0.158], "by_temperature_w_per_m_k": {"100 K": 0.137, "150 K": 0.145, "200 K": 0.148, "250 K": 0.149, "300 K": 0.15, "400 K": 0.151, "500 K": 0.151, "600 K": 0.151}}, "run_times": ["r²SCAN+rVV10 relaxation, perturbation theory and Allen–Feldman sums in our DFT code (97 atoms): 1,031 s on 16 vCPUs (AMD EPYC)."]}